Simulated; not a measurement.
{"material": "amorphous B₁O₁.₀₉N₀.₂₇ on 4H-SiC", "family": "amorphous insulators on GaN and silicon carbide", "design": {"channel": "4H-SiC", "host": "B", "guest": null, "share": 0.1, "nitrogen": 0.2}, "what": "one cell of amorphous B₁O₁.₀₉N₀.₂₇", "formula": "B58N16O63", "method": "Quenched from the melt with the learned potential PET-MAD, which also gave the vibrations, and relaxed with its cell in r²SCAN (our DFT code). The gap with vibrations is from one snapshot, so its difference from the gap at rest is noisy. A gap is at Γ. It passes over one filled level for every 20 anions, and up to as many empty ones that are spread over fewer than ten atoms. The optical permittivity is from r²SCAN in VASP.", "check_against_measurements": {"summary": "Barriers for holes were compared with 18 photoemission values from three groups, mostly of simple oxides on GaN. A change of insulator within one group's values was 0.63 eV off, against 1.03 eV for predicting no change, but among the metal oxides alone it was hardly better than predicting no change. Barriers for electrons failed the same check (1.6 eV off, no better than no change), and oxynitrides, the interface's own dipole and the other properties are unchecked.", "properties": {"barrier for holes": {"bar": "missed, with an error in a change of 0.63 eV, where 0.5 was allowed and predicting no change gives 1.03", "least_change_taken_as_resolved": "0.65 eV"}}, "failed": {"barrier for electrons": "an error in a change of 1.63 eV, against a bar of 0.50 and 1.60 for predicting no change"}}, "known_limit": "Against 12 measured cases on GaN and SiC, ten of this method's conduction edges were within about 0.8 eV, as often high as low. MgO's was about 3 eV too low, and that of an oxide of Al and Ti 1.5 eV too high. So a change in the barrier for electrons between insulators was no better than predicting none.", "caveats": ["By our own rule, a cell is partly crystallised if its cations' strongest Bragg peak is over half a perfect crystal's. Glassy ones have 0.15 to 0.4 of it, and some lie between.", "The hybrid's gaps of these glasses can miss those of real films by about 2 eV either way. Silica's is 9.9 eV against a measured 8.9 (Afanas'ev and Stesmans, 2000), and MgO's barriers on GaN are 2.3 eV for holes and 0.1 for electrons, against a measured 1.2 and 2.8 (Supardan and colleagues, 2019)."], "quench_ps": 14.4, "partly_crystallised": false, "density_g_cm3": 1.631, "optical_permittivity_zz": 2.183, "gap_ev": {"r2scan": 5.34, "hse06": 6.281, "dielectric_dependent_pbe0": 8.992, "dielectric_dependent_pbe0_with_vibrations": 8.639}, "cations": {"B": {"anions_around": 2.983, "median_bond_angstrom": 1.374}}, "largest_force_left_ev_angstrom": 0.049, "structure_from_learned_potential": {"lattice_angstrom": [[12.307, 0.0, 0.0], [0.0, 12.307, 0.0], [0.0, 0.0, 12.307]], "sites_fractional": [["O", 0.5474, 0.9026, 0.0441], ["B", 0.2434, 0.4602, 0.9099], ["O", 0.3206, 0.6298, 0.7285], ["B", 0.3416, 0.5155, 0.1954], ["O", 0.7845, 0.3566, 0.6311], ["O", 0.4851, 0.4678, 0.461], ["O", 0.2725, 0.823, 0.3459], ["O", 0.9714, 0.7683, 0.7248], ["O", 0.4166, 0.27, 0.6944], ["N", 0.186, 0.945, 0.889], ["B", 0.7808, 0.2826, 0.1988], ["O", 0.2768, 0.4788, 0.6211], ["B", 0.1205, 0.2654, 0.3466], ["B", 0.5313, 0.847, 0.2711], ["B", 0.2168, 0.3302, 0.7774], ["B", 0.2732, 0.0164, 0.6083], ["N", 0.1094, 0.4001, 0.5636], ["B", 0.5819, 0.0054, 0.0239], ["N", 0.6989, 0.9147, 0.4932], ["B", 0.988, 0.9538, 0.2073], ["O", 0.2568, 0.4468, 0.433], ["B", 0.2804, 0.3947, 0.3379], ["B", 0.225, 0.9637, 0.7788], ["O", 0.0898, 0.0004, 0.1975], ["B", 0.2276, 0.6371, 0.7909], ["B", 0.1655, 0.7693, 0.3597], ["B", 0.8772, 0.8845, 0.361], ["N", 0.4969, 0.7572, 0.9214], ["B", 0.6104, 0.1557, 0.6525], ["O", 0.5705, 0.3336, 0.35], ["B", 0.6147, 0.1306, 0.1836], ["B", 0.8863, 0.8399, 0.7313], ["O", 0.7525, 0.3679, 0.2724], ["O", 0.5713, 0.1177, 0.7497], ["O", 0.9527, 0.4023, 0.6852], ["N", 0.5854, 0.9359, 0.3209], ["B", 0.9097, 0.5281, 0.418], ["N", 0.1918, 0.4548, 0.0155], ["B", 0.9753, 0.3121, 0.1352], ["B", 0.0277, 0.3943, 0.4798], ["O", 0.4263, 0.864, 0.237], ["N", 0.605, 0.2717, 0.6358], ["B", 0.6574, 0.5528, 0.1785], ["O", 0.4897, 0.6544, 0.4009], ["O", 0.0476, 0.3381, 0.387], ["O", 0.2484, 0.5712, 0.2082], ["N", 0.0763, 0.1576, 0.3221], ["O", 0.8206, 0.009, 0.9679], ["O", 0.0088, 0.5784, 0.3924], ["O", 0.6359, 0.0654, 0.0984], ["B", 0.1964, 0.6731, 0.1778], ["B", 0.5037, 0.5012, 0.0544], ["O", 0.7117, 0.0008, 0.8083], ["O", 0.5789, 0.7466, 0.2595], ["B", 0.0618, 0.3966, 0.6722], ["B", 0.3319, 0.2022, 0.6815], ["B", 0.6849, 0.3453, 0.5861], ["O", 0.9699, 0.901, 0.3026], ["B", 0.8375, 0.597, 0.2548], ["B", 0.5555, 0.6519, 0.3116], ["B", 0.5217, 0.4756, 0.8496], ["O", 0.4061, 0.6133, 0.5614], ["O", 0.2271, 0.1296, 0.1973], ["O", 0.2813, 0.7564, 0.1672], ["B", 0.0209, 0.6421, 0.3006], ["O", 0.1886, 0.9935, 0.6791], ["O", 0.3354, 0.9375, 0.7941], ["O", 0.3589, 0.4327, 0.2687], ["B", 0.0964, 0.9371, 0.9637], ["B", 0.6571, 0.3087, 0.2874], ["O", 0.8696, 0.8906, 0.8286], ["N", 0.3065, 0.9455, 0.5183], ["O", 0.1484, 0.8145, 0.4639], ["B", 0.1776, 0.3673, 0.0856], ["B", 0.3357, 0.5729, 0.6356], ["O", 0.8205, 0.5599, 0.3597], ["B", 0.6159, 0.9826, 0.544], ["B", 0.1712, 0.5715, 0.9979], ["N", 0.679, 0.2213, 0.2115], ["N", 0.1202, 0.7031, 0.2815], ["O", 0.5071, 0.9524, 0.5461], ["O", 0.4272, 0.0374, 0.3915], ["O", 0.0747, 0.3449, 0.1317], ["O", 0.8168, 0.8626, 0.6473], ["B", 0.6885, 0.9133, 0.3761], ["B", 0.803, 0.8798, 0.5392], ["N", 0.219, 0.5731, 0.8868], ["B", 0.3302, 0.8135, 0.2427], ["O", 0.1196, 0.3812, 0.7644], ["B", 0.2454, 0.8702, 0.4578], ["B", 0.6171, 0.0559, 0.8294], ["N", 0.9185, 0.4401, 0.4954], ["B", 0.5169, 0.315, 0.7025], ["B", 0.0898, 0.7448, 0.0031], ["B", 0.3024, 0.9184, 0.9015], ["O", 0.6476, 0.0836, 0.5766], ["B", 0.9167, 0.995, 0.022], ["O", 0.4867, 0.4554, 0.9525], ["O", 0.3369, 0.1078, 0.6207], ["B", 0.5213, 0.6718, 0.8704], ["B", 0.9719, 0.137, 0.3618], ["O", 0.0952, 0.8507, 0.036], ["B", 0.4609, 0.5749, 0.4737], ["B", 0.5136, 0.0318, 0.3207], ["B", 0.7998, 0.9678, 0.8668], ["O", 0.2859, 0.3751, 0.8517], ["O", 0.1479, 0.7047, 0.7521], ["N", 0.8792, 0.2746, 0.1442], ["O", 0.9116, 0.9662, 0.1293], ["O", 0.2342, 0.2345, 0.7232], ["B", 0.2463, 0.2382, 0.2064], ["O", 0.5489, 0.5826, 0.8202], ["O", 0.6103, 0.515, 0.0849], ["O", 0.5976, 0.5575, 0.2736], ["B", 0.0493, 0.7335, 0.7973], ["O", 0.7772, 0.8897, 0.3133], ["O", 0.5618, 0.0511, 0.924], ["O", 0.8822, 0.1188, 0.3992], ["O", 0.3656, 0.8915, 0.9849], ["O", 0.5236, 0.1133, 0.2491], ["N", 0.1374, 0.6585, 0.0654], ["B", 0.5726, 0.4063, 0.4341], ["O", 0.2597, 0.2977, 0.1129], ["O", 0.0338, 0.7253, 0.9065], ["N", 0.2269, 0.2935, 0.3093], ["B", 0.8793, 0.4044, 0.6012], ["O", 0.0129, 0.01, 0.9663], ["O", 0.7624, 0.5868, 0.1745], ["B", 0.1324, 0.0908, 0.2404], ["B", 0.4193, 0.9796, 0.4849], ["O", 0.9361, 0.6435, 0.2277], ["O", 0.5338, 0.4025, 0.7689], ["B", 0.4706, 0.8491, 0.9816], ["B", 0.2164, 0.4396, 0.5364], ["O", 0.6618, 0.4107, 0.5003], ["O", 0.8882, 0.8613, 0.4691], ["O", 0.4171, 0.5333, 0.1148]]}, "structure_after_r2scan": {"lattice_angstrom": [[12.516, -0.314, -0.179], [-0.314, 12.62, -0.285], [-0.179, -0.285, 11.997]], "sites_fractional": [["O", 0.5564, 0.9241, 0.0707], ["B", 0.2346, 0.4646, 0.8958], ["O", 0.2966, 0.6331, 0.7133], ["B", 0.3316, 0.5115, 0.1882], ["O", 0.7749, 0.3538, 0.6068], ["O", 0.4651, 0.4887, 0.4575], ["O", 0.2811, 0.8189, 0.3524], ["O", 0.9578, 0.7601, 0.7303], ["O", 0.4339, 0.2564, 0.7458], ["N", 0.2069, 0.9335, 0.9045], ["B", 0.7448, 0.3317, 0.1758], ["O", 0.261, 0.476, 0.6049], ["B", 0.0937, 0.2613, 0.3112], ["B", 0.5373, 0.8449, 0.2738], ["B", 0.2204, 0.3287, 0.7572], ["B", 0.2954, 0.0106, 0.6236], ["N", 0.102, 0.3774, 0.5404], ["B", 0.6122, 0.0091, 0.0334], ["N", 0.7071, 0.9256, 0.5033], ["B", 0.0015, 0.9267, 0.2301], ["O", 0.2455, 0.432, 0.412], ["B", 0.2596, 0.3837, 0.3097], ["B", 0.2472, 0.9537, 0.7945], ["O", 0.1045, 0.9723, 0.2374], ["B", 0.2106, 0.6361, 0.7822], ["B", 0.1741, 0.7648, 0.3667], ["B", 0.8757, 0.868, 0.3731], ["N", 0.5165, 0.7648, 0.9494], ["B", 0.6266, 0.1667, 0.6693], ["O", 0.5511, 0.3529, 0.353], ["B", 0.6275, 0.1451, 0.1939], ["B", 0.8903, 0.8415, 0.7388], ["O", 0.6926, 0.4214, 0.2315], ["O", 0.618, 0.1362, 0.7767], ["O", 0.9496, 0.3579, 0.6601], ["N", 0.5954, 0.9349, 0.3249], ["B", 0.9133, 0.5204, 0.4124], ["N", 0.1837, 0.4542, 0.0025], ["B", 0.9419, 0.3505, 0.1115], ["B", 0.0181, 0.3811, 0.4563], ["O", 0.432, 0.8568, 0.243], ["N", 0.6008, 0.2752, 0.6469], ["B", 0.6589, 0.5381, 0.1972], ["O", 0.4681, 0.664, 0.3861], ["O", 0.0254, 0.3322, 0.3541], ["O", 0.242, 0.5633, 0.2088], ["N", 0.0526, 0.1522, 0.2893], ["O", 0.8611, 0.0181, 0.9837], ["O", 0.0137, 0.5663, 0.3878], ["O", 0.6585, 0.0887, 0.1029], ["B", 0.1974, 0.6627, 0.1809], ["B", 0.4965, 0.5097, 0.0607], ["O", 0.7704, 0.0385, 0.8108], ["O", 0.5815, 0.7482, 0.2613], ["B", 0.0577, 0.3648, 0.6498], ["B", 0.3499, 0.1986, 0.6978], ["B", 0.6679, 0.3516, 0.5887], ["O", 0.9695, 0.871, 0.3178], ["B", 0.837, 0.6034, 0.2596], ["B", 0.5492, 0.6574, 0.3103], ["B", 0.5182, 0.4877, 0.8542], ["O", 0.3628, 0.625, 0.5342], ["O", 0.2037, 0.1201, 0.1715], ["O", 0.2859, 0.7424, 0.1719], ["B", 0.0242, 0.6375, 0.3035], ["O", 0.2129, 0.9856, 0.6939], ["O", 0.3543, 0.9278, 0.8119], ["O", 0.3398, 0.4178, 0.2424], ["B", 0.1214, 0.9263, 0.9816], ["B", 0.6238, 0.3401, 0.2759], ["O", 0.9026, 0.9089, 0.8315], ["N", 0.3238, 0.9454, 0.5262], ["O", 0.1618, 0.8142, 0.4731], ["B", 0.1473, 0.3653, 0.0571], ["B", 0.3084, 0.577, 0.6163], ["O", 0.8248, 0.558, 0.3629], ["B", 0.6274, 0.9921, 0.5539], ["B", 0.1624, 0.5672, 0.9901], ["N", 0.6666, 0.2532, 0.2129], ["N", 0.1257, 0.6958, 0.287], ["O", 0.5207, 0.9574, 0.5549], ["O", 0.4438, 0.033, 0.3959], ["O", 0.0436, 0.3601, 0.1001], ["O", 0.8097, 0.8591, 0.663], ["B", 0.6958, 0.9143, 0.3825], ["B", 0.8005, 0.8799, 0.5529], ["N", 0.2063, 0.5725, 0.8769], ["B", 0.3374, 0.8037, 0.2487], ["O", 0.1165, 0.355, 0.7445], ["B", 0.2596, 0.8681, 0.4644], ["B", 0.6698, 0.0655, 0.8383], ["N", 0.9172, 0.4295, 0.4807], ["B", 0.5231, 0.3166, 0.7232], ["B", 0.0938, 0.7373, 0.0091], ["B", 0.3199, 0.9083, 0.9197], ["O", 0.656, 0.094, 0.589], ["B", 0.9494, 0.9879, 0.0416], ["O", 0.4749, 0.4656, 0.9529], ["O", 0.3598, 0.1012, 0.6441], ["B", 0.5295, 0.6806, 0.8916], ["B", 0.9538, 0.1257, 0.3336], ["O", 0.1138, 0.8401, 0.0477], ["B", 0.4328, 0.5895, 0.4578], ["B", 0.531, 0.0284, 0.3283], ["B", 0.8438, 0.989, 0.8733], ["O", 0.2825, 0.3882, 0.8336], ["O", 0.1317, 0.7012, 0.7498], ["N", 0.842, 0.3366, 0.1268], ["O", 0.9334, 0.9492, 0.1446], ["O", 0.2508, 0.2395, 0.6998], ["B", 0.2095, 0.2288, 0.1676], ["O", 0.5456, 0.5937, 0.8321], ["O", 0.6001, 0.5199, 0.0936], ["O", 0.5955, 0.5654, 0.2906], ["B", 0.0393, 0.7291, 0.8001], ["O", 0.779, 0.8793, 0.3211], ["O", 0.6172, 0.0186, 0.9213], ["O", 0.8685, 0.1017, 0.374], ["O", 0.3798, 0.8849, 0.0071], ["O", 0.5503, 0.1127, 0.2658], ["N", 0.1341, 0.6497, 0.066], ["B", 0.5485, 0.4267, 0.4421], ["O", 0.2062, 0.277, 0.0688], ["O", 0.0296, 0.7227, 0.912], ["N", 0.1964, 0.2901, 0.272], ["B", 0.8754, 0.3848, 0.5806], ["O", 0.0475, 0.0021, 0.9939], ["O", 0.7561, 0.5986, 0.1843], ["B", 0.123, 0.078, 0.2322], ["B", 0.434, 0.9795, 0.4912], ["O", 0.9363, 0.6485, 0.2349], ["O", 0.5394, 0.4172, 0.7703], ["B", 0.486, 0.856, 0.0067], ["B", 0.2052, 0.4256, 0.5158], ["O", 0.6259, 0.4257, 0.5237], ["O", 0.8826, 0.853, 0.485], ["O", 0.4117, 0.5428, 0.1203]]}, "run_times": ["r²SCAN and HSE06 on the channel's crystal in our DFT code (8 atoms): 8 s on 16 vCPUs (Intel Xeon).", "melt, quench and vibrations of the glass with PET-MAD, 6 runs (137 atoms): 1,628 to 3,449 s each on 4 vCPUs (AMD EPYC, Intel Xeon).", "r²SCAN relaxation of the glass in our DFT code, 6 runs (137 atoms): 357 to 791 s each on 16 vCPUs (AMD EPYC, Intel Xeon).", "levels of the glass in our DFT code, once with HSE06 and twice with dielectric-dependent PBE0, 6 runs (137 atoms): 206 to 301 s each on 16 vCPUs (AMD EPYC).", "melt and quench of the insulator on the channel with PET-MAD, 10 runs (309 atoms): 656 to 1,966 s each on 16 vCPUs (AMD EPYC, Intel Xeon).", "r²SCAN relaxation of the stack in our DFT code, 10 runs (405 atoms): 210 to 506 s each on 16 vCPUs (Intel Xeon)."]}